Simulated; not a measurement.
{"formula": "U3Si2C2", "space_group": "I4/mmm", "property": "plasma frequency and Fermi velocity", "method": {"name": "r²SCAN", "program": "The DFT code and BoltzTraP2 26.3.1", "known_error": "In our tests on 28 metals, its plasma frequencies missed the measured ones by 13% in the median and were mostly too high, most of all in the magnets Fe and FeSn, at 1.7 and 2.6 times the measured."}, "notes": ["BoltzTraP2 interpolated the bands from 524 irreducible k-points. The sums over the Fermi surface are at 300 K, without spin–orbit coupling, averaged over magnetic domains. The plasma frequency is Drude's, unscreened. All electrons are taken to have one mean free path λ, which isn't calculated. Correlations that make electrons heavier are left out.", "In reality an actinide's 5f bands are much changed by spin–orbit coupling and by correlation, which are left out, so these figures are only a rough guide wherever those bands reach the Fermi level.", "These are the figures of the magnetic order that is given, and can change much with that order.", "The remaining notes are on the crystal's structure and ground state.", "A partly filled 5f shell has several states in r²SCAN, and a calculation can end in one that is up to 0.1 eV per atom above the lowest, with another gap and another ranking of the magnetic orders. In our tests, r²SCAN's volumes for metals with moments on uranium ran from 4% too small to 7% too large. In our tests against measurement, r²SCAN bound uranium's carbides too weakly, by 0.05 to 0.3 eV per atom, and most where they have least carbon.", "DFT can miss strong correlation in the 5f bands of uranium, so the real states at the Fermi level may be quite different.", "r²SCAN can give a metal moments that are too large, or that the real one lacks, and can choose the wrong order."], "caution": "The crystal's structure or ground state is in some doubt; see the notes after the results.", "structure": {"cell": {"a": 3.637, "c": 18.007}, "sites": [["U", "2a", 0, 0, 0], ["U", "4e", 0, 0, 0.1793], ["Si", "4e", 0, 0, 0.41], ["C", "4e", 0, 0, 0.3049]], "relaxed_in": "r²SCAN", "starting_structure": "a calculated one from the Materials Project"}, "values": {"plasma_frequency_eV": 2.37, "rms_fermi_velocity_1e5_m_per_s": 2.67, "resistivity_times_mean_free_path_1e-16_ohm_m2": 27.3, "lowest_plasma_frequency_eV": 1.3, "highest_plasma_frequency_eV": 2.75, "resistivity_times_mean_free_path_along_best_axis_1e-16_ohm_m2": 21.6, "resistivity_times_mean_free_path_along_worst_axis_1e-16_ohm_m2": 57.3, "spin_polarisation_of_current_percent": -28}, "ground_state": {"method": "r²SCAN", "program": "dft", "energy_above_hull_meV_per_atom": 0, "magnetic_order": "ferrimagnetic"}, "notes_on_the_results": {"notes": ["The plasma frequency is 2.75 eV in the ab plane and 1.30 along c, with a root mean square of 2.37.", "The resistivity times λ is 21.6 × 10⁻¹⁶ Ω m² in the ab plane and 57.3 along c, with a harmonic mean of 27.3.", "The mean plasma frequency is 1.42 eV for the majority spin and 1.89 eV for the minority spin, which add in squares. In these sums the two spins have 0.40 and 0.12 states per eV and atom, with root-mean-square velocities of 1.82 and 4.51 × 10⁵ m/s. With one relaxation time, the current's spin polarisation is 28%, in favour of the minority spin.", "The remaining notes are on the crystal's structure and ground state.", "The ground state's moments on uranium are the spins alone, without the orbital moments that spin–orbit coupling brings. The real moments on uranium, and their order, may be quite different, and in many such metals they vanish.", "A distortion to a lower symmetry strains the crystal by up to 2.0%, which is averaged out in the structure that is given.", "Spin–orbit coupling takes the ground state's density of states at the Fermi level from 0.55 to 0.71 per eV per atom. So large a change may come from a sharp peak, and is then unreliable."]}, "run_times": {"this_property": ["r²SCAN single point with band energies, 3 runs (7 atoms, 720 k-points, spin-polarised): from 62 s (bands at 524 k-points) to 65 s (bands at 184 k-points) on 16 vCPUs (AMD EPYC), summing to 3.1 min.", "BoltzTraP2, band interpolation and Boltzmann transport, 2 runs (7 atoms, 14 bands): 6 s (184 irreducible k-points) and 6 s (524 irreducible k-points) on 4 vCPUs (AMD EPYC).", "Together these used 51 vCPU-minutes."]}}